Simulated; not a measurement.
{"formula": "NiTeSe2", "space_group": "P2_1", "property": "band gap", "method": {"name": "HSE06, without phonons or spin–orbit coupling, but for the values that name the coupling", "program": "dft", "known_error": "In our tests on eight compounds of Cr, Fe, Co or Ni without moments, HSE06's gap was always wider than the measured one, by 0.5 to 2.3 eV, about as much as it lay above plain r²SCAN's."}, "notes": ["HSE06's band edges were sought on its k-mesh, at points where the ground state's bands lie at or near their edges, and where its own levels pointed to a narrower gap. So a place that symmetry doesn't fix is usually taken from those bands, and is only rough.", "The change that spin–orbit coupling makes to the gap is from HSE06 made self-consistent with it.", "Coordinates of k are in the reciprocal axes of the conventional cell."], "values": {"band_gap_eV": 1.34, "gap_type": "indirect", "valence_top_at": "near k = (0.5, 0.33, −0.5)", "conduction_bottom_at": "near k = (0.23, 0.42, −0.16)", "least_direct_gap_eV": 1.61, "least_direct_gap_at": "near k = (0.23, 0.42, −0.16)", "band_gap_with_spin_orbit_eV": 1.27, "least_direct_gap_with_spin_orbit_eV": 1.51}, "structure": {"cell": {"a": 4.519, "b": 6.06, "c": 7.27, "beta": 110.92}, "sites": [["Ni", "2a", 0.0899, 0, 0.3342], ["Te", "2a", 0.2104, 0.6532, 0.2095], ["Se", "2a", 0.135, 0.3494, 0.4635], ["Se", "2a", 0.3059, 0.1011, 0.097]], "relaxed_in": "r²SCAN+rVV10", "starting_structure": "a calculated one from the Alexandria database"}, "ground_state": {"method": "r²SCAN+rVV10", "program": "dft", "energy_above_hull_meV_per_atom": 113, "band_gap_eV": 0.47, "band_gap_with_spin_orbit_eV": 0.43, "magnetic_order": "none"}, "run_times": {"this_property": ["HSE06 single point with band energies, 2 runs (8 atoms): 15 s (24 k-points, bands at 3 k-points) and 34 s (72 k-points, bands at 11 k-points) on 16 vCPUs (AMD EPYC).", "HSE06+SOC single point with band energies (8 atoms, 24 k-points, bands at 3 k-points): 2.4 min on 16 vCPUs (Intel Xeon).", "Together these used 51 vCPU-minutes."]}}